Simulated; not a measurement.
{"formula": "LaSeF", "space_group": "P-6m2", "property": "electric field gradients and quadrupole couplings", "method": {"name": "r²SCAN", "program": "dft", "known_error": "In our tests on 74 crystals, 83 quadrupole couplings of various elements lay typically 10% from the measured ones, and within 25% four times in five, though small ones can be far off."}, "notes": ["The gradients are for atoms at rest. Vzz is the tensor's principal value of largest size. A coupling is the size of eQVzz/h, for the isotope's tabulated quadrupole moment Q (Stone, IAEA, INDC(NDS)-0833, 2021).", "The remaining notes are on the crystal's structure and ground state.", "The gap in r²SCAN is typically 20 to 30% too narrow, by our tests."], "caution": "The crystal's structure or ground state is in some doubt; see the notes after the results.", "values": {"sites": {"La": {"Vzz_1e21_V_per_m2": 11.8, "asymmetry": 0.0, "Vzz_axis": "along c", "isotope": "139La", "quadrupole_coupling_size_MHz": 58.6, "highest_NQR_line_MHz": 12.6}, "Se": {"Vzz_1e21_V_per_m2": 3.26, "asymmetry": 0.0}, "F": {"Vzz_1e21_V_per_m2": -4.98, "asymmetry": 0.0}}}, "structure": {"cell": {"a": 4.199, "c": 4.206}, "sites": [["La", "1a", 0, 0, 0], ["Se", "1d", "1/3", "2/3", 0.5], ["F", "1e", "2/3", "1/3", 0]], "relaxed_in": "r²SCAN", "starting_structure": "a calculated one from the Alexandria database"}, "ground_state": {"method": "r²SCAN", "program": "dft", "energy_above_hull_meV_per_atom": 16, "magnetic_order": "none"}, "notes_on_the_results": {"notes": ["The remaining notes are on the crystal's structure and ground state.", "The crystal lies 16 meV per atom above another structure of this formula, one from the Materials Project in space group P6_3/mmc."]}, "run_times": {"this_property": ["r²SCAN single point with electric field gradients (3 atoms, 9×9×9 k-mesh): 6 s on 4 vCPUs (AMD EPYC)."]}}